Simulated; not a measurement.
{"formula": "SnSe", "space_group": "Cmcm", "property": "phonon spectrum", "method": {"name": "harmonic phonons by finite displacements in r²SCAN+rVV10", "program": "Our DFT code for the forces and phonopy 4.13 for the dynamical matrices, with our own scripts for the force constants, their interpolation and the sums", "known_error": "In our tests of r²SCAN, 11 of 136 crystals with a measured structure had an imaginary mode, and in 7 crystals whose lowest mode was at 20i to 73i cm⁻¹, VASP's lay within 9 cm⁻¹ of it. Those tests had phonopy's usual interpolation, and not this one, which hasn't been tested against measurement. It's least sure for the softest sound waves, which it can make too stiff or too soft, above all in layers, chains or molecules."}, "notes": ["The force constants are from frozen waves at 12 distinct wavevectors, on a superlattice that is at least 11 Å across.", "The LO–TO splitting is from Born charges and ε∞ found by perturbation theory in our DFT code with r²SCAN.", "The optical frequencies at Γ are without the shift of the longitudinal modes.", "The zone's boundary is listed only where a wave doubles the cell.", "A negative frequency is an imaginary one.", "Wavevectors q are in the reciprocal axes of the conventional cell. After ≡ comes the shortest equivalent one.", "The values leave out spin–orbit coupling.", "The remaining notes are on the crystal's structure and ground state.", "A real form can lie above another if it is made at high pressure or temperature. DFT can also misrank two forms, as r²SCAN puts rutile above anatase, and hcp Co above bcc."], "caution": "Some of these results are doubtful; see the notes after them.", "values": {"has_imaginary_modes": true, "most_imaginary_frequency_cm-1": -64, "most_imaginary_at": "Γ", "highest_frequency_cm-1": 196, "optical_frequencies_at_gamma_cm-1": [-64, -48, -18, 31, 71, 105, 105, 157, 171], "highest_longitudinal_frequency_at_gamma_cm-1": 195, "frequencies_at_zone_boundary_cm-1": {"q = (1, 0, 0) ≡ (0, 1, 0)": [-53, -32, -14, 15, 24, 41, 55, 74, 96, 103, 167, 196], "q = (1/2, 1/2, 1/2)": [-18, -18, 36, 36, 57, 57, 60, 60, 109, 109, 170, 170], "q = (1/2, 1/2, 0)": [54, 59, 62, 65, 110, 114, 122, 125, 137, 139, 170, 177], "q = (0, 0, 1/2)": [55, 55, 60, 60, 112, 112, 127, 127, 139, 139, 169, 169], "q = (1, 0, 1/2) ≡ (0, 1, 1/2)": [57, 57, 60, 60, 112, 112, 124, 124, 135, 135, 175, 175]}, "dispersion_cm-1": {"(ζ, 0, 0)": {"ζ = 0": [-64, -18, 0, 0, 0, 31, 71, 105, 105, 156, 157, 171], "ζ = 1/4*": [-12, 31, 53, 63, 69, 77, 82, 119, 121, 150, 162, 172], "ζ = 1/2": [52, 59, 65, 65, 109, 114, 123, 125, 135, 142, 166, 179], "ζ = 3/4*": [37, 38, 39, 56, 78, 79, 90, 115, 116, 121, 166, 190], "ζ = 1": [-53, -32, -14, 15, 24, 41, 55, 74, 96, 103, 167, 196]}, "(0, ζ, 0)": {"ζ = 0": [-64, -48, -18, 0, 0, 0, 31, 71, 105, 105, 171, 195], "ζ = 1/4*": [-61, -48, -16, 9, 14, 21, 30, 71, 104, 104, 170, 195], "ζ = 1/2": [-53, -50, 5, 17, 26, 26, 39, 72, 101, 104, 169, 196], "ζ = 3/4*": [-52, -41, 13, 15, 22, 36, 51, 73, 97, 103, 168, 196], "ζ = 1": [-53, -32, -14, 15, 24, 41, 55, 74, 96, 103, 167, 196]}, "(0, 0, ζ)": {"ζ = 0": [-48, -18, 0, 0, 0, 31, 71, 105, 105, 146, 157, 171], "ζ = 1/8*": [-35, 16, 17, 35, 37, 53, 71, 110, 111, 144, 159, 171], "ζ = 1/4*": [30, 33, 41, 59, 72, 80, 85, 122, 122, 141, 163, 171], "ζ = 3/8*": [46, 53, 55, 60, 101, 106, 106, 130, 132, 141, 166, 170], "ζ = 1/2": [55, 55, 60, 60, 112, 112, 127, 127, 139, 139, 169, 169]}}, "density_of_states": {"bin_width_cm-1": 10, "percent_of_modes": [0, 1, 2, 5, 9, 14, 6, 4, 5, 6, 8, 7, 8, 5, 1, 0, 7, 7, 2, 1], "percent_imaginary": 3.3}, "mean_frequency_cm-1": null, "zero_point_energy_meV_per_atom": null, "vibrational_entropy_J_per_K_mol_atoms": null, "isochoric_heat_capacity_J_per_K_mol_atoms": null}, "structure": {"cell": {"a": 4.249, "b": 11.787, "c": 4.224}, "sites": [["Sn", "4c", 0, 0.1252, 0.25], ["Se", "4c", 0, 0.3547, 0.25]], "relaxed_in": "r²SCAN+rVV10", "starting_structure": "a calculated one from the Materials Project"}, "ground_state": {"method": "r²SCAN+rVV10", "program": "our DFT code", "energy_above_hull_meV_per_atom": 20, "magnetic_order": "none"}, "notes_on_the_results": {"notes": ["For the interpolation, each force constant, apart from the dipoles' part, which is summed by Ewald's method, is shared among its pair's periodic images, with weights that fall as the seventh power of their distance, and the shares are then adjusted to meet Born and Huang's conditions of rotational invariance and zero stress. That leaves the modes at the superlattice's own wavevectors as they were calculated.", "There are imaginary modes at 7 of the 12 wavevectors that were calculated. The lowest calculated mode is 64i cm⁻¹ at Γ. It has 60% of its kinetic energy on Se and 40% on Sn, and moves the atoms mostly along c. Se moves furthest. So the crystal would distort at 0 K, unless zero-point motion prevents it. Heat can make such a structure stable, which harmonic phonons can't show.", "The sums over the modes don't count as values, since they need every mode to be real. With every imaginary mode, which is 3.3% of all, taken as a real one of the same size, the sums over the zone give a mean frequency of 93 cm⁻¹, a zero-point energy of 17.3 meV per atom, and at 298 K an entropy of 49.2 and a heat capacity of 24.4 J/(K·mol of atoms).", "The dispersion's lines are in the reciprocal axes of the conventional cell, and run from Γ up to the wave that doubles the primitive cell. A point with * is interpolated, which is least sure for the lowest branches, and can make a real mode imaginary, or an imaginary one real. At ζ = 0 the longitudinal modes have their shift for that direction.", "The remaining notes are on the crystal's structure and ground state.", "The crystal lies 20 meV per atom above another structure of this formula, one from the Materials Project in space group Pnma.", "In r²SCAN+rVV10, a gap as narrow as this crystal's is often half the real one, or less."]}, "run_times": {"this_property": ["Our DFT code, r²SCAN+rVV10 single point (4 atoms, 768 k-points): 18 s on 4 vCPUs (AMD EPYC).", "Our DFT code, r²SCAN+rVV10 single point, 42 runs: from 14 s (4 atoms, 768 k-points) to 1.7 min (16 atoms, 192 k-points) on 16 vCPUs (AMD EPYC), summing to 30 min.", "Our DFT code, r²SCAN DFPT permittivity and Born charges with their ground state (4 atoms, 420 k-points, 990-point k-mesh for the density and further k-points of its own for the field's response): 67 s on 16 vCPUs (AMD EPYC).", "phonopy, phonon spectrum and thermal properties from given force constants (4 atoms): 3 s on 4 vCPUs (AMD EPYC).", "phonopy, phonon spectrum and thermal properties from given force constants (4 atoms): 6 s on 1 vCPU (Intel Xeon).", "phonopy, phonon density of states from given force constants (4 atoms): 2 s on 1 vCPU (Intel Xeon).", "phonopy, phonon dispersion from given force constants (4 atoms): 1 s on 1 vCPU (Intel Xeon).", "Together these used 8.3 vCPU-hours."]}}